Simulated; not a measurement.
{"formula": "Rb2CaCdSb2", "space_group": "Ibam", "property": "band gap", "method": {"name": "HSE06, without phonons or spin–orbit coupling, but for the values that name the coupling", "program": "dft", "known_error": "In our tests on 150 semiconductors to which it gave 1 to 4 eV, HSE06 missed the measured gap by 0.3 eV on average, and was up to about 1 eV too narrow in ionic ones."}, "notes": ["HSE06's band edges were sought on its k-mesh, at points where the ground state's bands lie at or near their edges, and where its own levels pointed to a narrower gap. So a place that symmetry doesn't fix is usually taken from those bands, and is only rough.", "The change that spin–orbit coupling makes to the gap is from HSE06 made self-consistent with it.", "In our tests on 16 gaps under 4 eV, HSE06 with the coupling was 0.2 eV narrower than measured on average, and it can be 1 eV narrower in an ionic crystal.", "Coordinates of k are in the reciprocal axes of the conventional cell."], "structure": {"cell": {"a": 7.166, "b": 16.825, "c": 7.303}, "sites": [["Rb", "8j", 0.2361, 0.3231, 0], ["Ca", "4a", 0, 0, 0.25], ["Cd", "4b", 0.5, 0, 0.25], ["Sb", "8j", 0.2358, 0.5988, 0]], "relaxed_in": "r²SCAN+rVV10", "starting_structure": "a calculated one from the Alexandria database"}, "values": {"band_gap_eV": 1.73, "gap_type": "indirect", "valence_top_at": "near k = (0.43, 0, 0)", "conduction_bottom_at": "Γ", "least_direct_gap_eV": 1.78, "least_direct_gap_at": "zone-boundary point k = (0, 1, 0)", "band_gap_with_spin_orbit_eV": 1.59, "least_direct_gap_with_spin_orbit_eV": 1.63}, "ground_state": {"method": "r²SCAN+rVV10", "program": "dft", "energy_above_hull_meV_per_atom": 0, "band_gap_eV": 1.45, "band_gap_with_spin_orbit_eV": 1.33, "magnetic_order": "none"}, "run_times": {"this_property": ["HSE06 single point with band energies, 2 runs (12 atoms): 9 s (9 k-points, bands at 2 k-points) and 35 s (32 k-points, bands at 5 k-points) on 16 vCPUs.", "HSE06+SOC single point with band energies (12 atoms, 9 k-points, bands at 2 k-points): 74 s on 32 vCPUs (Intel Xeon).", "Together these used 51 vCPU-minutes."]}}